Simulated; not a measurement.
{"formula": "SrBiSe3", "space_group": "C2/m", "property": "Bader charges", "method": {"name": "r²SCAN+rVV10, with Bader's analysis of the density", "program": "our DFT code", "known_error": "In our tests on over 100 crystals, our DFT code's and VASP's mean charges of an element differed by 0.01 e in the median, and by about 0.3 e at most, in perchlorates, where our DFT code's match a calculation with all the electrons."}, "notes": ["Sites are numbered by element in the order of the structure's list, and are given only where an element's atoms differ by 0.05 e or more.", "A Bader charge is not an oxidation state: in a salt it's usually smaller, and in an alloy it also counts how the atoms share the space.", "Our own script averages the atoms' charges, and gives any maximum of the density on a bond between two like atoms of a non-metal or metalloid to those atoms.", "The values leave out spin–orbit coupling.", "The remaining notes are on the crystal's structure and ground state.", "Without spin–orbit coupling, the gap in r²SCAN+rVV10 of a compound of Pb, Bi or Po can be far wider than the real one, as it is in PbTe and Bi₂Te₃.", "With spin–orbit coupling a gap in r²SCAN+rVV10 is usually too narrow, so it needn't be nearer the real one than the gap without."], "structure": {"cell": {"a": 15.014, "b": 5.698, "c": 8.155, "beta": 113.26}, "sites": [["Sr", "4i", 0.1146, 0, 0.3129], ["Bi", "4i", 0.344, 0, 0.1216], ["Se", "4i", 0.1326, 0, 0.927], ["Se", "4i", 0.3371, 0, 0.4434], ["Se", "4i", 0.4531, 0, 0.8388]], "relaxed_in": "r²SCAN+rVV10", "starting_structure": "a calculated one from the Alexandria database"}, "values": {"mean_charges_e": {"Sr": 1.55, "Bi": 1.12, "Se": -0.89}, "charges_of_unlike_sites_e": {"Se1": -0.98, "Se2": -1.04, "Se3": -0.64}, "mean_basin_volumes_Å3": {"Sr": 21.8, "Bi": 25.4, "Se": 37.1}}, "ground_state": {"method": "r²SCAN+rVV10", "program": "our DFT code", "energy_above_hull_meV_per_atom": 142, "magnetic_order": "none"}, "notes_on_the_results": {"notes": ["The remaining notes are on the crystal's structure and ground state.", "The crystal lies 142 meV per atom above another structure of this formula, one from the Materials Project in space group P2_12_12_1."]}, "run_times": {"this_property": ["Our DFT code, r²SCAN+rVV10 single point with Bader charges (10 atoms, 135 k-points): 18 s on 16 vCPUs (Intel Xeon)."]}}